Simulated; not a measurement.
{"formula": "AgIn5O8", "space_group": "F-43m", "property": "electric field gradients and quadrupole couplings", "method": {"name": "r²SCAN", "program": "dft", "known_error": "In our tests on 74 crystals, 83 quadrupole couplings of various elements lay typically 10% from the measured ones, and within 25% four times in five, though small ones can be far off."}, "notes": ["The gradients are for atoms at rest. Vzz is the tensor's principal value of largest size. A coupling is the size of eQVzz/h, for the isotope's tabulated quadrupole moment Q (Stone, IAEA, INDC(NDS)-0833, 2021). A site's number counts its element's sites in the structure's order.", "Spin–orbit coupling is left out, which can move the gradients at and beside In. In our tests it moved some heavy elements' by next to nothing, and Bi's in Bi₂Se₃ by over half.", "The remaining notes are on the crystal's structure and ground state.", "r²SCAN puts Cu's and Ag's filled d levels too high, so such a compound's gap is typically 0.8 to 1.5 eV too narrow, and can close."], "caution": "Some of these results are doubtful; see the notes after them.", "values": {"sites": {"Ag": {"Vzz_1e21_V_per_m2": 0.0}, "In1": {"Vzz_1e21_V_per_m2": 0.0}, "In2": {"Vzz_1e21_V_per_m2": -3.65, "asymmetry": 0.0, "Vzz_axis": "along ⟨111⟩", "isotope": "115In", "quadrupole_coupling_size_MHz": 68.2, "highest_NQR_line_MHz": 11.4}, "O1": {"Vzz_1e21_V_per_m2": 5.83, "asymmetry": 0.0, "isotope": "17O", "quadrupole_coupling_size_MHz": 3.61, "highest_NQR_line_MHz": 1.08}, "O2": {"Vzz_1e21_V_per_m2": -1.61, "asymmetry": 0.0, "isotope": "17O", "quadrupole_coupling_size_MHz": 0.997, "highest_NQR_line_MHz": 0.299}}}, "structure": {"cell": {"a": 9.195}, "sites": [["Ag", "4a", 0, 0, 0], ["In", "4c", 0.25, 0.25, 0.25], ["In", "16e", 0.6274, 0.6274, 0.6274], ["O", "16e", 0.3841, 0.3841, 0.3841], ["O", "16e", 0.8594, 0.8594, 0.8594]], "relaxed_in": "r²SCAN", "starting_structure": "a calculated one from the Alexandria database"}, "ground_state": {"method": "r²SCAN", "program": "dft", "energy_above_hull_meV_per_atom": 113, "magnetic_order": "none"}, "notes_on_the_results": {"notes": ["By Löwdin's projections, In2's p orbital along the axis of Vzz holds 0.40 electrons, and the two across it 0.39 each on average. These counts move charge from anions to cations, so they compare only between sites with like neighbours, and to about 0.03 electron. In our tests an imbalance of under 0.2 electron followed the gradient poorly.", "At O1 and O2, a coarser mesh of k-points may change the gradient by up to a quarter, or by 0.04 × 10²¹ V/m² where it is small."]}, "run_times": {"this_property": ["r²SCAN single point with electric field gradients, 2 runs (14 atoms): 14 s (8×8×8 k-mesh) and 19 s (1,024 k-points) on 4 vCPUs (AMD EPYC).", "r²SCAN single point (14 atoms, 8×8×8 k-mesh): 22 s on 4 vCPUs (AMD EPYC).", "Together these used 3.7 vCPU-minutes."]}}